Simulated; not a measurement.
{"material": "ScNi₂Ga on N-terminated diamond(111)", "family": "contacts to diamond", "design": {"semiconductor": "diamond", "face": "(111)", "contact": "ScNi2Ga", "termination": "N"}, "name": "ScNi₂Ga on N-terminated diamond(111)", "semiconductor": "diamond", "semiconductor_face": "(111)", "contact": "ScNi2Ga", "contact_structure": "relaxed from COD 1523490", "contact_space_group": "Fm-3m", "spin": "none, so any magnetic order is left out", "terminating_element": "N", "segregated_element": null, "method": "Periodic cells of alternating semiconductor and contact, each with two interfaces and its own orientation of the contact, which takes the strain. The learned potential PET-MAD chose each cell's endings and arrangement. Our DFT code then relaxed all but the semiconductor's middle in r²SCAN (PAW, 480 eV). A barrier joins r²SCAN's Fermi level to the bulk's HSE06 band edges through the electrostatic potential in that middle, with spin–orbit coupling in the valence edge. It and the interface energy are means of the cell's two interfaces. The interface energy is against the bulk semiconductor and the strained contact, whose strain energy is the learned potential's, at the chemical potentials given, which are in the middle of any range that is left free, and against the pure element for any added atoms. That with no reservoir has each cell at the potentials that favour it least, of those that the two crystals allow. A relaxation has settled once its forces are under 0.12 eV/Å and the next step promises under 0.03 eV, or once they are under 0.35 eV/Å and two steps have gained under 0.03 eV.", "check_against_measurements": {"summary": "This method failed its comparison with measurements on such contacts. Against published hole barriers of 38 contacts on bare or terminated diamond, it was 0.62 eV off (root mean square), and 0.31 eV too high on average. The difference between two contacts or terminations was 0.66 eV off, which ties with the 0.67 eV of predicting none. Compounds and interface energies are unchecked. That comparison came before terminated faces were made to keep their order, and a rerun of most of those cases was no better. The calculated gap is 5.30 eV, against a measured 5.47 (as quoted by Baumann and Nemanich, Journal of Applied Physics 83, 2072, 1998). So these values are this method's, and aren't known to be a real contact's.", "properties": {}}, "notes": ["every interface is clean and at 0 K; the search lets the outer 3 to 4 Å of each crystal mix, which for a reactive metal can take up most or all of the contact, as that may be only 11 Å thick", "the search is short and can miss the lowest arrangement, and the barriers have no image lowering or band bending", "the k-mesh is shifted to leave out the zone's centre, so states at a band's very edge aren't sampled; a negative barrier means that the Fermi level lies in the band, and its size is rough", "VASP supplied the band edges' small steps from the k-mesh to the true extrema, and the spin–orbit shift", "each face has one terminating atom for each of its outer atoms, and the search favoured arrangements that keep that layer on it under the contact"], "caution": "Some of these results are doubtful; see the notes after them.", "electron_barrier_eV": 0.51, "hole_barrier_eV": 4.79, "hse06_band_gap_eV": 5.3, "interface_energy_J_per_m2": 4.08, "interface_energy_with_no_reservoir_J_per_m2": 4.61, "values_are": "means over the cells", "cells_without_a_result": 0, "barrier_standard_error_eV": 0.12, "barrier_standard_error_is": "from the 0.17 eV by which such a contact's cells usually scatter", "chemical_potentials_against_the_elements_eV": {"C": 0.0, "Sc": -0.76, "Ni": -0.38, "Ga": -0.76}, "cells": [{"contact_face": "(100)", "contact_strains_percent": [3.0, -0.9], "area_angstrom2": 54.9, "formula": "C160Ga15N20Ni24Sc15", "electron_barrier_eV": 0.45, "hole_barrier_eV": 4.85, "interface_energy_J_per_m2": 4.0, "k_mesh": [6, 2, 1], "largest_force_eV_per_angstrom": 0.123, "relaxation_settled": false, "thickest_mixed_layer_angstrom": 0.0, "contact_atoms": 54, "contact_atoms_over_3.6_angstrom_from_the_semiconductors": 54, "structure_from_the_learned_potential": {"lattice_angstrom": [[0.0, 4.361, 0.0], [-12.589, 0.0, 0.0], [-5.408, 0.172, 33.99]], "species": ["Sc", "Sc", "Sc", "Ga", "Ga", "Ga", "Ni", "Ni", "Ni", "Ni", "Ni", "Ni", "Ga", "Ga", "Ga", "Sc", "Sc", "Sc", "N", "N", "N", "N", "N", "N", "N", "N", "N", "N", "C", "C", "C", "C", "C", "C", "C", "C", "C", "C", "C", "C", "C", "C", "C", "C", "C", "C", "C", "C", "C", "C", "C", "C", "C", "C", "C", "C", "C", "C", "C", "C", "C", "C", "C", "C", "C", "C", "C", "C", "C", "C", "C", "C", "C", "C", "C", "C", "C", "C", "C", "C", "C", "C", "C", "C", "C", "C", "C", "C", "C", "C", "C", "C", "C", "C", "C", "C", "C", "C", "C", "C", "C", "C", "C", "C", "C", "C", "C", "C", "C", "C", "C", "C", "C", "C", "C", "C", "C", "C", "C", "C", "C", "C", "C", "C", "C", "C", "C", "C", "C", "C", "C", "C", "C", "C", "C", "C", "C", "C", "C", "C", "C", "C", "C", "C", "C", "C", "C", "C", "C", "C", "C", "C", "C", "C", "C", "C", "C", "C", "C", "C", "C", "C", "C", "C", "C", "C", "C", "C", "C", "C", "C", "C", "C", "C", "C", "C", "C", "C", "C", "C", "C", "C", "C", "C", "C", "C", "C", "C", "N", "N", "N", "N", "N", "N", "N", "N", "N", "N", "Sc", "Sc", "Sc", "Ga", "Ga", "Ga", "Ni", "Ni", "Ni", "Ni", "Ni", "Ni", "Ga", "Ga", "Ga", "Sc", "Sc", "Sc", "Ni", "Ni", "Ni", "Ni", "Ni", "Ni", "Sc", "Sc", "Sc", "Ga", "Ga", "Ga", "Ni", "Ni", "Ni", "Ni", "Ni", "Ni"], "cartesian_positions_angstrom": [[-10.164, 1.744, -14.108], [-5.948, 1.717, -14.071], [-1.789, 1.727, -14.072], [-12.268, 3.946, -13.979], [-8.052, 3.925, -13.974], [-3.871, 3.866, -13.953], [-10.155, 3.871, -12.501], [-8.058, 1.787, -12.477], [-1.759, 3.927, -12.439], [-3.87, 1.514, -12.387], [-5.978, 3.936, -12.427], [-12.27, 1.876, -12.471], [-10.167, 1.701, -11.403], [-1.76, 1.75, -11.345], [-5.983, 1.754, -11.339], [-12.225, 3.964, -10.83], [-8.11, 3.941, -10.816], [-3.859, 3.832, -10.743], [-5.033, 2.916, -8.47], [-3.781, 0.716, -8.48], [-8.803, 0.719, -8.482], [-6.298, 0.728, -8.469], [-11.337, 0.721, -8.477], [-7.559, 2.932, -8.48], [-12.588, 2.934, -8.477], [-10.076, 2.922, -8.459], [-1.258, 0.742, -8.477], [-2.542, 2.922, -8.481], [-10.068, 1.462, -7.969], [-2.521, 1.462, -7.957], [-5.04, 1.455, -7.952], [-7.551, 1.463, -7.953], [-12.591, 1.468, -7.953], [-6.294, 3.649, -7.937], [-1.267, 3.653, -7.943], [-11.333, 3.647, -7.922], [-8.816, 3.645, -7.916], [-3.788, 3.639, -7.906], [-5.037, 1.452, -6.419], [-7.564, 1.462, -6.42], [-2.526, 1.461, -6.424], [-10.071, 1.46, -6.427], [0.0, 1.467, -6.424], [-6.294, 3.64, -6.413], [-1.268, 3.641, -6.416], [-11.326, 3.642, -6.413], [-8.825, 3.646, -6.405], [-3.781, 3.633, -6.401], [-6.295, 2.183, -5.917], [-8.819, 2.191, -5.906], [-12.592, 0.007, -5.919], [-7.558, 0.006, -5.91], [-1.266, 2.188, -5.915], [-11.33, 2.189, -5.916], [-5.037, 0.005, -5.903], [-3.784, 2.178, -5.908], [-10.076, 0.013, -5.902], [-2.528, 4.371, -5.913], [-6.291, 2.18, -4.371], [0.003, 0.005, -4.369], [-8.809, 2.185, -4.361], [-7.548, 0.005, -4.366], [-1.257, 2.182, -4.366], [-5.034, 0.002, -4.361], [-11.327, 2.184, -4.371], [-3.775, 2.179, -4.366], [-10.067, 0.004, -4.364], [-2.514, 0.005, -4.371], [-3.774, 0.728, -3.856], [-5.031, 2.909, -3.856], [-1.256, 0.73, -3.854], [-2.52, 2.911, -3.858], [-11.324, 0.73, -3.857], [0.001, 2.91, -3.856], [-8.81, 0.73, -3.858], [-10.07, 2.911, -3.855], [-6.29, 0.727, -3.853], [-7.548, 2.912, -3.855], [-3.777, 0.727, -2.313], [-5.036, 2.907, -2.313], [-1.259, 0.727, -2.313], [-2.518, 2.907, -2.313], [-11.33, 0.727, -2.313], [0.0, 2.907, -2.313], [-8.812, 0.727, -2.313], [-10.071, 2.907, -2.313], [-6.294, 0.727, -2.313], [-7.553, 2.907, -2.313], [-2.518, 1.454, -1.799], [-3.777, 3.634, -1.799], [0.0, 1.454, -1.799], [-1.259, 3.634, -1.799], [-10.071, 1.454, -1.799], [-11.33, 3.634, -1.799], [-7.553, 1.454, -1.799], [-8.812, 3.634, -1.799], [-5.036, 1.454, -1.799], [-6.294, 3.634, -1.799], [-2.518, 1.454, -0.257], [-3.777, 3.634, -0.257], [0.0, 1.454, -0.257], [-1.259, 3.634, -0.257], [-10.071, 1.454, -0.257], [-11.33, 3.634, -0.257], [-7.553, 1.454, -0.257], [-8.812, 3.634, -0.257], [-5.036, 1.454, -0.257], [-6.294, 3.634, -0.257], [-1.259, 2.18, 0.257], [-2.518, 4.361, 0.257], [-11.33, 2.18, 0.257], [0.0, 4.361, 0.257], [-8.812, 2.18, 0.257], [-10.071, 4.361, 0.257], [-6.294, 2.18, 0.257], [-7.553, 4.361, 0.257], [-3.777, 2.18, 0.257], [-5.036, 4.361, 0.257], [-1.259, 2.18, 1.799], [-2.518, 4.361, 1.799], [-11.33, 2.18, 1.799], [0.0, 4.361, 1.799], [-8.812, 2.18, 1.799], [-10.071, 4.361, 1.799], [-6.294, 2.18, 1.799], [-7.553, 4.361, 1.799], [-3.777, 2.18, 1.799], [-5.036, 4.361, 1.799], [0.0, 2.907, 2.313], [-1.259, 0.727, 2.313], [-10.071, 2.907, 2.313], [-11.33, 0.727, 2.313], [-7.553, 2.907, 2.313], [-8.812, 0.727, 2.313], [-5.036, 2.907, 2.313], [-6.294, 0.727, 2.313], [-2.518, 2.907, 2.313], [-3.777, 0.727, 2.313], [-0.001, 2.904, 3.852], [-1.265, 0.725, 3.861], [-10.072, 2.907, 3.852], [-11.334, 0.725, 3.86], [-7.556, 2.907, 3.852], [-8.818, 0.725, 3.858], [-5.038, 2.908, 3.855], [-6.298, 0.726, 3.855], [-2.52, 2.912, 3.854], [-3.785, 0.729, 3.857], [-3.779, 3.632, 4.359], [-2.526, 1.459, 4.361], [-12.592, 1.455, 4.364], [-6.299, 3.631, 4.355], [-11.332, 3.629, 4.364], [-8.814, 3.63, 4.359], [-10.078, 1.457, 4.366], [-5.044, 1.457, 4.363], [-7.557, 1.456, 4.359], [-1.259, 3.63, 4.365], [-11.334, 3.626, 5.906], [-3.778, 3.628, 5.901], [-6.296, 3.629, 5.898], [-12.586, 1.45, 5.911], [-10.075, 1.449, 5.91], [-2.521, 1.458, 5.912], [-1.259, 3.631, 5.911], [-5.036, 1.454, 5.904], [-8.812, 3.631, 5.906], [-7.554, 1.452, 5.909], [-5.039, 4.358, 6.402], [-10.073, -0.007, 6.41], [-7.55, 4.361, 6.419], [-0.0, 4.358, 6.421], [-6.292, 2.178, 6.427], [-3.784, 2.183, 6.425], [-2.521, -0.001, 6.42], [-8.817, 2.17, 6.425], [-1.255, 2.174, 6.431], [-11.332, 2.179, 6.431], [-5.038, 0.0, 7.904], [-10.075, -0.004, 7.92], [-12.593, -0.006, 7.932], [-7.553, 4.352, 7.939], [-2.523, -0.009, 7.946], [-8.81, 2.171, 7.955], [-1.267, 2.165, 7.955], [-6.296, 2.181, 7.962], [-3.777, 2.18, 7.958], [-11.338, 2.183, 7.97], [-11.33, 0.723, 8.458], [-8.816, 0.7, 8.47], [-6.283, 0.712, 8.462], [-3.793, 0.722, 8.453], [-7.56, 2.906, 8.469], [-1.261, 0.706, 8.489], [-2.515, 2.899, 8.462], [-10.065, 2.914, 8.475], [-5.031, 2.924, 8.474], [-0.021, 2.908, 8.475], [-5.069, 4.199, 10.744], [-9.317, 4.062, 10.83], [-0.841, 4.05, 10.842], [-7.193, 1.882, 11.341], [-2.97, 1.878, 11.348], [-11.378, 1.944, 11.41], [-5.08, 2.19, 12.361], [-7.195, 4.06, 12.432], [-2.956, 4.059, 12.443], [-0.895, 1.799, 12.485], [-9.266, 1.834, 12.482], [-11.367, 4.133, 12.503], [-5.079, 4.136, 13.964], [-9.264, 4.07, 13.977], [-0.892, 4.06, 13.984], [-7.151, 1.924, 14.07], [-3.007, 1.918, 14.075], [-11.374, 1.9, 14.112], [-2.986, 4.101, 15.479], [-11.371, 4.078, 15.483], [-7.173, 4.107, 15.467], [-5.083, 1.877, 15.566], [-0.899, 1.91, 15.545], [-9.256, 1.911, 15.538], [-0.88, 4.086, 16.998], [-9.271, 4.088, 16.996], [-5.084, 4.078, 16.999], [-2.983, 1.911, 16.992], [-11.37, 1.898, 17.001], [-7.179, 1.906, 16.996], [-0.871, 1.904, 18.45], [-9.275, 1.922, 18.437], [-5.097, 1.891, 18.45], [-2.978, 4.1, 18.51], [-11.365, 4.066, 18.519], [-7.184, 4.079, 18.527]]}, "structure_relaxed_in_r2scan": {"lattice_angstrom": [[0.0, 4.361, 0.0], [-12.589, 0.0, 0.0], [-5.396, 0.204, 35.853]], "species": ["Sc", "Sc", "Sc", "Ga", "Ga", "Ga", "Ni", "Ni", "Ni", "Ni", "Ni", "Ni", "Ga", "Ga", "Ga", "Sc", "Sc", "Sc", "N", "N", "N", "N", "N", "N", "N", "N", "N", "N", "C", "C", "C", "C", "C", "C", "C", "C", "C", "C", "C", "C", "C", "C", "C", "C", "C", "C", "C", "C", "C", "C", "C", "C", "C", "C", "C", "C", "C", "C", "C", "C", "C", "C", "C", "C", "C", "C", "C", "C", "C", "C", "C", "C", "C", "C", "C", "C", "C", "C", "C", "C", "C", "C", "C", "C", "C", "C", "C", "C", "C", "C", "C", "C", "C", "C", "C", "C", "C", "C", "C", "C", "C", "C", "C", "C", "C", "C", "C", "C", "C", "C", "C", "C", "C", "C", "C", "C", "C", "C", "C", "C", "C", "C", "C", "C", "C", "C", "C", "C", "C", "C", "C", "C", "C", "C", "C", "C", "C", "C", "C", "C", "C", "C", "C", "C", "C", "C", "C", "C", "C", "C", "C", "C", "C", "C", "C", "C", "C", "C", "C", "C", "C", "C", "C", "C", "C", "C", "C", "C", "C", "C", "C", "C", "C", "C", "C", "C", "C", "C", "C", "C", "C", "C", "C", "C", "C", "C", "C", "C", "N", "N", "N", "N", "N", "N", "N", "N", "N", "N", "Sc", "Sc", "Sc", "Ga", "Ga", "Ga", "Ni", "Ni", "Ni", "Ni", "Ni", "Ni", "Ga", "Ga", "Ga", "Sc", "Sc", "Sc", "Ni", "Ni", "Ni", "Ni", "Ni", "Ni", "Sc", "Sc", "Sc", "Ga", "Ga", "Ga", "Ni", "Ni", "Ni", "Ni", "Ni", "Ni"], "cartesian_positions_angstrom": [[-10.198, 1.535, -15.181], [-5.875, 1.763, -15.17], [-1.877, 1.72, -15.159], [-12.304, 3.79, -15.118], [-8.047, 3.883, -15.139], [-3.885, 3.924, -15.128], [-10.162, 3.607, -13.727], [-8.046, 1.762, -13.668], [-1.746, 3.952, -13.608], [-3.88, 1.262, -13.354], [-6.025, 4.0, -13.652], [-12.309, 1.772, -13.616], [-10.164, 1.572, -12.307], [-1.746, 1.718, -12.297], [-6.032, 1.733, -12.306], [-12.172, 3.893, -12.13], [-8.151, 3.899, -12.146], [-3.906, 3.59, -12.083], [-5.036, 2.908, -8.467], [-3.776, 0.724, -8.472], [-8.812, 0.726, -8.472], [-6.296, 0.724, -8.468], [-11.332, 0.723, -8.468], [-7.555, 2.909, -8.47], [-12.588, 2.906, -8.472], [-10.071, 2.912, -8.466], [-1.258, 0.722, -8.466], [-2.522, 2.91, -8.468], [-10.072, 1.456, -7.971], [-2.519, 1.451, -7.967], [-5.037, 1.453, -7.968], [-7.554, 1.454, -7.966], [-12.587, 1.451, -7.965], [-6.296, 3.635, -7.964], [-1.261, 3.635, -7.963], [-11.33, 3.632, -7.961], [-8.814, 3.636, -7.961], [-3.776, 3.634, -7.958], [-5.036, 1.454, -6.422], [-7.552, 1.454, -6.423], [-2.518, 1.454, -6.421], [-10.07, 1.451, -6.424], [-0.002, 1.453, -6.421], [-6.295, 3.634, -6.421], [-1.259, 3.632, -6.42], [-11.332, 3.631, -6.42], [-8.811, 3.633, -6.42], [-3.777, 3.635, -6.418], [-6.295, 2.181, -5.912], [-8.811, 2.179, -5.912], [-12.59, -0.001, -5.91], [-7.553, 0.001, -5.911], [-1.26, 2.179, -5.91], [-11.331, 2.177, -5.911], [-5.037, 0.001, -5.908], [-3.778, 2.18, -5.908], [-10.071, -0.002, -5.91], [-2.516, 4.361, -5.909], [-6.293, 2.181, -4.369], [-0.001, -0.001, -4.367], [-8.812, 2.179, -4.369], [-7.553, 0.001, -4.368], [-1.261, 2.18, -4.368], [-5.035, 0.002, -4.365], [-11.33, 2.179, -4.367], [-3.776, 2.18, -4.365], [-10.072, -0.001, -4.367], [-2.519, 0.001, -4.366], [-3.776, 0.728, -3.852], [-5.035, 2.908, -3.854], [-1.26, 0.727, -3.854], [-2.518, 2.908, -3.854], [-11.33, 0.726, -3.854], [-0.001, 2.906, -3.855], [-8.813, 0.726, -3.854], [-10.071, 2.905, -3.854], [-6.295, 0.728, -3.854], [-7.553, 2.907, -3.855], [-3.777, 0.727, -2.313], [-5.036, 2.907, -2.313], [-1.259, 0.727, -2.313], [-2.518, 2.907, -2.313], [-11.33, 0.727, -2.313], [0.0, 2.907, -2.313], [-8.812, 0.727, -2.313], [-10.071, 2.907, -2.313], [-6.294, 0.727, -2.313], [-7.553, 2.907, -2.313], [-2.518, 1.454, -1.799], [-3.777, 3.634, -1.799], [0.0, 1.454, -1.799], [-1.259, 3.634, -1.799], [-10.071, 1.454, -1.799], [-11.33, 3.634, -1.799], [-7.553, 1.454, -1.799], [-8.812, 3.634, -1.799], [-5.036, 1.454, -1.799], [-6.294, 3.634, -1.799], [-2.518, 1.454, -0.257], [-3.777, 3.634, -0.257], [0.0, 1.454, -0.257], [-1.259, 3.634, -0.257], [-10.071, 1.454, -0.257], [-11.33, 3.634, -0.257], [-7.553, 1.454, -0.257], [-8.812, 3.634, -0.257], [-5.036, 1.454, -0.257], [-6.294, 3.634, -0.257], [-1.259, 2.18, 0.257], [-2.518, 4.361, 0.257], [-11.33, 2.18, 0.257], [0.0, 4.361, 0.257], [-8.812, 2.18, 0.257], [-10.071, 4.361, 0.257], [-6.294, 2.18, 0.257], [-7.553, 4.361, 0.257], [-3.777, 2.18, 0.257], [-5.036, 4.361, 0.257], [-1.259, 2.18, 1.799], [-2.518, 4.361, 1.799], [-11.33, 2.18, 1.799], [0.0, 4.361, 1.799], [-8.812, 2.18, 1.799], [-10.071, 4.361, 1.799], [-6.294, 2.18, 1.799], [-7.553, 4.361, 1.799], [-3.777, 2.18, 1.799], [-5.036, 4.361, 1.799], [0.0, 2.907, 2.313], [-1.259, 0.727, 2.313], [-10.071, 2.907, 2.313], [-11.33, 0.727, 2.313], [-7.553, 2.907, 2.313], [-8.812, 0.727, 2.313], [-5.036, 2.907, 2.313], [-6.294, 0.727, 2.313], [-2.518, 2.907, 2.313], [-3.777, 0.727, 2.313], [-0.0, 2.908, 3.854], [-1.259, 0.727, 3.856], [-10.069, 2.908, 3.854], [-11.33, 0.729, 3.853], [-7.552, 2.907, 3.855], [-8.812, 0.728, 3.855], [-5.036, 2.908, 3.853], [-6.294, 0.727, 3.854], [-2.518, 2.906, 3.854], [-3.778, 0.727, 3.854], [-3.777, 3.634, 4.364], [-2.52, 1.453, 4.367], [-12.588, 1.455, 4.367], [-6.294, 3.634, 4.366], [-11.329, 3.635, 4.365], [-8.811, 3.635, 4.366], [-10.072, 1.456, 4.367], [-5.036, 1.455, 4.367], [-7.552, 1.454, 4.367], [-1.26, 3.633, 4.366], [-11.328, 3.638, 5.908], [-3.776, 3.634, 5.908], [-6.295, 3.636, 5.909], [-12.589, 1.456, 5.91], [-10.069, 1.459, 5.91], [-2.518, 1.453, 5.91], [-1.259, 3.634, 5.91], [-5.036, 1.456, 5.91], [-8.81, 3.637, 5.909], [-7.552, 1.457, 5.91], [-5.035, 4.362, 6.416], [-10.068, 0.005, 6.418], [-7.552, 4.366, 6.422], [-0.001, 4.363, 6.418], [-6.294, 2.183, 6.422], [-3.776, 2.181, 6.423], [-2.518, 0.0, 6.421], [-8.81, 2.183, 6.422], [-1.26, 2.18, 6.422], [-11.33, 2.185, 6.423], [-5.035, 0.001, 7.95], [-10.072, 0.006, 7.955], [-12.586, -0.0, 7.956], [-7.55, 4.364, 7.964], [-2.522, -0.006, 7.962], [-8.812, 2.187, 7.965], [-1.259, 2.178, 7.965], [-6.294, 2.19, 7.967], [-3.775, 2.184, 7.967], [-11.331, 2.183, 7.97], [-11.33, 0.726, 8.458], [-8.815, 0.731, 8.473], [-6.289, 0.729, 8.468], [-3.78, 0.724, 8.466], [-7.552, 2.917, 8.462], [-1.257, 0.722, 8.474], [-2.516, 2.908, 8.462], [-10.069, 2.917, 8.468], [-5.032, 2.919, 8.466], [-0.007, 2.912, 8.467], [-5.083, 4.426, 11.669], [-9.378, 4.164, 11.748], [-0.819, 4.136, 11.75], [-7.232, 1.933, 11.977], [-2.947, 1.92, 11.98], [-11.39, 2.142, 11.996], [-5.09, 2.411, 12.958], [-7.224, 4.059, 13.234], [-2.95, 4.039, 13.25], [-0.929, 1.896, 13.292], [-9.254, 1.937, 13.283], [-11.395, 4.45, 13.348], [-5.084, 4.099, 14.731], [-9.26, 4.23, 14.74], [-0.931, 4.149, 14.753], [-7.068, 1.934, 14.801], [-3.107, 1.912, 14.811], [-11.381, 2.152, 14.825], [-2.987, 4.089, 16.243], [-11.406, 4.353, 16.2], [-7.17, 4.111, 16.228], [-5.092, 1.542, 16.447], [-0.939, 1.948, 16.257], [-9.229, 2.176, 16.232], [-0.888, 4.117, 17.738], [-9.301, 4.325, 17.69], [-5.072, 3.844, 17.781], [-2.976, 1.814, 17.768], [-11.389, 2.052, 17.724], [-7.19, 1.919, 17.742], [-0.854, 1.933, 19.215], [-9.273, 2.26, 19.048], [-5.132, 1.615, 19.207], [-2.964, 3.907, 19.276], [-11.377, 4.151, 19.236], [-7.207, 4.105, 19.243]]}}, {"contact_face": "(111)", "contact_strains_percent": [3.0, 3.0], "area_angstrom2": 32.9, "formula": "C108Ga8N12Ni16Sc10", "electron_barrier_eV": 0.57, "hole_barrier_eV": 4.73, "interface_energy_J_per_m2": 4.15, "k_mesh": [6, 4, 1], "largest_force_eV_per_angstrom": 0.176, "relaxation_settled": true, "thickest_mixed_layer_angstrom": 0.0, "contact_atoms": 34, "contact_atoms_over_3.6_angstrom_from_the_semiconductors": 30, "structure_from_the_learned_potential": {"lattice_angstrom": [[0.0, 4.361, 0.0], [-7.553, 0.0, 0.0], [1.268, -0.741, 37.255]], "species": ["Ni", "Ni", "Ga", "Ga", "Ni", "Ni", "Sc", "Sc", "N", "N", "N", "N", "N", "N", "C", "C", "C", "C", "C", "C", "C", "C", "C", "C", "C", "C", "C", "C", "C", "C", "C", "C", "C", "C", "C", "C", "C", "C", "C", "C", "C", "C", "C", "C", "C", "C", "C", "C", "C", "C", "C", "C", "C", "C", "C", "C", "C", "C", "C", "C", "C", "C", "C", "C", "C", "C", "C", "C", "C", "C", "C", "C", "C", "C", "C", "C", "C", "C", "C", "C", "C", "C", "C", "C", "C", "C", "C", "C", "C", "C", "C", "C", "C", "C", "C", "C", "C", "C", "C", "C", "C", "C", "C", "C", "C", "C", "C", "C", "C", "C", "C", "C", "C", "C", "C", "C", "C", "C", "C", "C", "C", "C", "N", "N", "N", "N", "N", "N", "Sc", "Sc", "Ni", "Ni", "Ga", "Ga", "Ni", "Ni", "Sc", "Sc", "Ni", "Ni", "Ga", "Ga", "Ni", "Ni", "Sc", "Sc", "Ni", "Ni", "Ga", "Ga", "Ni", "Ni", "Sc", "Sc"], "cartesian_positions_angstrom": [[-2.533, 2.907, -15.339], [-6.309, 0.727, -15.339], [-5.049, 2.906, -14.474], [-1.273, 0.725, -14.474], [-0.013, 2.904, -13.908], [-3.79, 0.723, -13.907], [-2.53, 2.908, -12.759], [-6.308, 0.728, -12.758], [-6.292, 2.156, -10.521], [-3.758, 2.186, -10.527], [-1.273, 2.199, -10.523], [-7.537, 4.38, -10.52], [-2.511, 4.34, -10.529], [-5.053, 4.36, -10.532], [-5.033, 2.9, -10.003], [-1.261, 0.736, -10.006], [-3.777, 0.722, -10.012], [0.005, 2.918, -10.008], [-6.292, 0.722, -9.951], [-2.522, 2.907, -9.952], [-5.036, 2.906, -8.472], [-1.257, 0.73, -8.474], [-3.775, 0.728, -8.473], [-6.297, 0.724, -8.453], [-7.554, 2.908, -8.471], [-2.516, 2.91, -8.452], [-2.518, 1.452, -7.955], [-7.552, 1.454, -7.954], [-5.038, 1.452, -7.956], [-3.777, 3.633, -7.955], [-6.294, 3.63, -7.956], [-1.257, 3.639, -7.954], [-2.517, 1.453, -6.414], [-5.033, 1.454, -6.412], [-3.78, 3.634, -6.412], [-7.556, 1.457, -6.413], [-6.292, 3.632, -6.414], [-1.256, 3.636, -6.41], [-5.034, 4.359, -5.902], [-1.258, 2.18, -5.901], [-7.551, 0.001, -5.902], [-2.52, 4.36, -5.902], [-3.776, 2.179, -5.903], [-6.292, 2.18, -5.903], [-1.257, 2.18, -4.36], [-5.036, 0.002, -4.363], [-7.554, 0.001, -4.362], [-2.518, -0.0, -4.364], [-6.294, 2.183, -4.362], [-3.778, 2.18, -4.364], [-3.777, 0.726, -3.852], [-5.034, 2.91, -3.85], [-1.26, 0.724, -3.848], [-2.519, 2.907, -3.85], [-6.294, 0.728, -3.85], [-7.553, 2.91, -3.847], [-3.777, 0.727, -2.313], [-5.036, 2.907, -2.313], [-1.259, 0.727, -2.313], [-2.518, 2.907, -2.313], [-6.294, 0.727, -2.313], [-7.553, 2.907, -2.313], [-2.518, 1.454, -1.799], [-3.777, 3.634, -1.799], [0.0, 1.454, -1.799], [-1.259, 3.634, -1.799], [-5.036, 1.454, -1.799], [-6.294, 3.634, -1.799], [-2.518, 1.454, -0.257], [-3.777, 3.634, -0.257], [0.0, 1.454, -0.257], [-1.259, 3.634, -0.257], [-5.036, 1.454, -0.257], [-6.294, 3.634, -0.257], [-1.259, 2.18, 0.257], [-2.518, 4.361, 0.257], [-6.294, 2.18, 0.257], [0.0, 4.361, 0.257], [-3.777, 2.18, 0.257], [-5.036, 4.361, 0.257], [-1.259, 2.18, 1.799], [-2.518, 4.361, 1.799], [-6.294, 2.18, 1.799], [0.0, 4.361, 1.799], [-3.777, 2.18, 1.799], [-5.036, 4.361, 1.799], [0.0, 2.907, 2.313], [-1.259, 0.727, 2.313], [-5.036, 2.907, 2.313], [-6.294, 0.727, 2.313], [-2.518, 2.907, 2.313], [-3.777, 0.727, 2.313], [-0.001, 2.906, 3.85], [-1.26, 0.725, 3.85], [-5.037, 2.906, 3.849], [-6.295, 0.726, 3.849], [-2.518, 2.908, 3.85], [-3.779, 0.724, 3.85], [-1.258, 3.632, 4.36], [-6.296, 3.634, 4.358], [-3.779, 3.631, 4.359], [-5.036, 1.452, 4.357], [-2.52, 1.454, 4.359], [-0.002, 1.452, 4.363], [-6.298, 3.637, 5.904], [-5.034, 1.448, 5.902], [-1.258, 3.633, 5.906], [-3.781, 3.629, 5.904], [-2.519, 1.455, 5.905], [-0.007, 1.452, 5.909], [-2.521, 4.36, 6.4], [-6.296, 2.178, 6.402], [-1.26, 2.181, 6.422], [-3.779, 2.177, 6.422], [-5.038, 4.357, 6.424], [-7.555, -0.0, 6.422], [-2.522, 4.358, 7.9], [-6.302, 2.17, 7.902], [-1.254, 2.182, 7.953], [-3.778, 2.186, 7.949], [-5.033, -0.007, 7.954], [-0.001, 0.004, 7.948], [-7.537, 2.906, 8.47], [-1.277, 0.716, 8.474], [-6.292, 0.733, 8.472], [-2.516, 2.919, 8.471], [-3.766, 0.723, 8.475], [-5.061, 2.892, 8.472], [-6.3, 2.173, 10.716], [-2.522, 4.354, 10.716], [-5.041, 4.35, 11.852], [-1.264, 2.17, 11.852], [-3.782, 2.17, 12.429], [-0.005, 4.351, 12.429], [-6.299, 2.169, 13.29], [-2.522, 4.35, 13.29], [-5.041, 4.35, 14.233], [-1.264, 2.17, 14.233], [-0.007, 4.351, 15.031], [-3.783, 2.17, 15.031], [-6.3, 2.17, 15.886], [-2.524, 4.35, 15.886], [-5.04, 4.351, 16.802], [-1.264, 2.17, 16.802], [-3.782, 2.171, 17.603], [-0.005, 4.351, 17.603], [-6.299, 2.173, 18.404], [-2.522, 4.354, 18.404], [-5.042, 4.349, 19.32], [-1.265, 2.169, 19.32], [-3.783, 2.166, 20.18], [-0.007, 4.346, 20.18], [-2.524, 4.348, 20.97], [-6.3, 2.167, 20.97]]}, "structure_relaxed_in_r2scan": {"lattice_angstrom": [[0.0, 4.361, 0.0], [-7.553, 0.0, 0.0], [1.192, -0.735, 37.535]], "species": ["Ni", "Ni", "Ga", "Ga", "Ni", "Ni", "Sc", "Sc", "N", "N", "N", "N", "N", "N", "C", "C", "C", "C", "C", "C", "C", "C", "C", "C", "C", "C", "C", "C", "C", "C", "C", "C", "C", "C", "C", "C", "C", "C", "C", "C", "C", "C", "C", "C", "C", "C", "C", "C", "C", "C", "C", "C", "C", "C", "C", "C", "C", "C", "C", "C", "C", "C", "C", "C", "C", "C", "C", "C", "C", "C", "C", "C", "C", "C", "C", "C", "C", "C", "C", "C", "C", "C", "C", "C", "C", "C", "C", "C", "C", "C", "C", "C", "C", "C", "C", "C", "C", "C", "C", "C", "C", "C", "C", "C", "C", "C", "C", "C", "C", "C", "C", "C", "C", "C", "C", "C", "C", "C", "C", "C", "C", "C", "N", "N", "N", "N", "N", "N", "Sc", "Sc", "Ni", "Ni", "Ga", "Ga", "Ni", "Ni", "Sc", "Sc", "Ni", "Ni", "Ga", "Ga", "Ni", "Ni", "Sc", "Sc", "Ni", "Ni", "Ga", "Ga", "Ni", "Ni", "Sc", "Sc"], "cartesian_positions_angstrom": [[-2.499, 2.92, -15.551], [-6.275, 0.74, -15.551], [-5.02, 2.92, -14.644], [-1.244, 0.739, -14.643], [0.008, 2.92, -14.034], [-3.769, 0.739, -14.034], [-2.503, 2.921, -13.04], [-6.28, 0.741, -13.04], [-6.292, 2.149, -10.533], [-3.765, 2.176, -10.53], [-1.275, 2.178, -10.532], [-7.542, 4.358, -10.532], [-2.516, 4.33, -10.532], [-5.05, 4.357, -10.533], [-5.033, 2.892, -10.027], [-1.257, 0.713, -10.028], [-3.783, 0.724, -10.032], [-0.006, 2.906, -10.033], [-6.291, 0.728, -9.993], [-2.515, 2.909, -9.992], [-5.036, 2.9, -8.485], [-1.259, 0.72, -8.486], [-3.776, 0.721, -8.487], [-6.295, 0.722, -8.47], [-7.554, 2.903, -8.487], [-2.517, 2.903, -8.469], [-2.518, 1.449, -7.971], [-7.555, 1.45, -7.969], [-5.034, 1.448, -7.97], [-3.778, 3.63, -7.97], [-6.294, 3.629, -7.969], [-1.258, 3.63, -7.968], [-2.518, 1.45, -6.425], [-5.035, 1.453, -6.424], [-3.778, 3.633, -6.426], [-7.554, 1.453, -6.424], [-6.295, 3.631, -6.424], [-1.257, 3.633, -6.424], [-5.035, 4.36, -5.912], [-1.259, 2.18, -5.912], [-7.554, -0.001, -5.912], [-2.517, 4.358, -5.911], [-3.776, 2.179, -5.911], [-6.294, 2.179, -5.912], [-1.26, 2.18, -4.369], [-5.036, -0.0, -4.369], [-7.553, -0.0, -4.37], [-2.518, -0.0, -4.368], [-6.294, 2.18, -4.37], [-3.776, 2.18, -4.368], [-3.777, 0.726, -3.854], [-5.036, 2.907, -3.855], [-1.259, 0.726, -3.855], [-2.518, 2.907, -3.855], [-6.294, 0.727, -3.855], [-7.553, 2.907, -3.855], [-3.777, 0.727, -2.313], [-5.036, 2.907, -2.313], [-1.259, 0.727, -2.313], [-2.518, 2.907, -2.313], [-6.294, 0.727, -2.313], [-7.553, 2.907, -2.313], [-2.518, 1.454, -1.799], [-3.777, 3.634, -1.799], [0.0, 1.454, -1.799], [-1.259, 3.634, -1.799], [-5.036, 1.454, -1.799], [-6.294, 3.634, -1.799], [-2.518, 1.454, -0.257], [-3.777, 3.634, -0.257], [0.0, 1.454, -0.257], [-1.259, 3.634, -0.257], [-5.036, 1.454, -0.257], [-6.294, 3.634, -0.257], [-1.259, 2.18, 0.257], [-2.518, 4.361, 0.257], [-6.294, 2.18, 0.257], [0.0, 4.361, 0.257], [-3.777, 2.18, 0.257], [-5.036, 4.361, 0.257], [-1.259, 2.18, 1.799], [-2.518, 4.361, 1.799], [-6.294, 2.18, 1.799], [0.0, 4.361, 1.799], [-3.777, 2.18, 1.799], [-5.036, 4.361, 1.799], [0.0, 2.907, 2.313], [-1.259, 0.727, 2.313], [-5.036, 2.907, 2.313], [-6.294, 0.727, 2.313], [-2.518, 2.907, 2.313], [-3.777, 0.727, 2.313], [-0.0, 2.906, 3.855], [-1.259, 0.726, 3.854], [-5.036, 2.906, 3.854], [-6.294, 0.727, 3.854], [-2.517, 2.906, 3.854], [-3.776, 0.726, 3.854], [-1.258, 3.633, 4.369], [-6.294, 3.636, 4.368], [-3.778, 3.633, 4.368], [-5.034, 1.452, 4.367], [-2.517, 1.454, 4.369], [-0.001, 1.453, 4.369], [-6.293, 3.637, 5.913], [-5.034, 1.455, 5.913], [-1.258, 3.636, 5.915], [-3.778, 3.636, 5.914], [-2.518, 1.457, 5.914], [-0.001, 1.456, 5.915], [-2.518, 4.364, 6.413], [-6.293, 2.184, 6.412], [-1.26, 2.184, 6.431], [-3.777, 2.183, 6.43], [-5.035, 4.365, 6.432], [-7.553, 0.003, 6.429], [-2.514, 4.356, 7.936], [-6.292, 2.176, 7.936], [-1.254, 2.192, 7.977], [-3.783, 2.181, 7.971], [-5.031, 0.01, 7.978], [-0.007, -0.001, 7.971], [-7.539, 2.913, 8.478], [-1.274, 0.724, 8.48], [-6.295, 0.753, 8.482], [-2.517, 2.934, 8.481], [-3.761, 0.732, 8.477], [-5.052, 2.905, 8.481], [-6.276, 2.171, 10.96], [-2.497, 4.354, 10.959], [-5.012, 4.354, 11.956], [-1.235, 2.174, 11.956], [-3.758, 2.175, 12.562], [0.019, 4.355, 12.563], [-6.277, 2.176, 13.472], [-2.501, 4.355, 13.472], [-5.027, 4.358, 14.382], [-1.25, 2.177, 14.382], [0.009, 4.356, 15.143], [-3.768, 2.176, 15.143], [-6.286, 2.18, 16.008], [-2.51, 4.361, 16.008], [-5.043, 4.365, 16.949], [-1.266, 2.185, 16.949], [-3.786, 2.184, 17.725], [-0.009, 4.364, 17.726], [-6.302, 2.185, 18.503], [-2.525, 4.365, 18.503], [-5.068, 4.365, 19.445], [-1.291, 2.184, 19.445], [-3.817, 2.184, 20.307], [-0.04, 4.364, 20.307], [-2.556, 4.365, 21.071], [-6.333, 2.184, 21.071]]}}], "notes_on_the_results": {"notes": ["the relaxation of cell 1 stopped before it had settled, so those values aren't a fully relaxed interface's", "the search could add or remove atoms at the chemical potentials given, as if from a reservoir, and the interface energy includes what that gained; had the two crystals been their only source, with pure elements left over, the same cells would give 4.61 J/m², or less if those elements reacted in turn"]}, "run_times": ["structure search with the learned potential PET-MAD, 2 runs (154 to 234 atoms): 1,374 to 2,361 s each on 16 vCPUs (AMD EPYC).", "r²SCAN relaxation in our DFT code, 2 runs (154 to 234 atoms): 718 to 1,438 s each on 16 vCPUs (AMD EPYC, Intel Xeon).", "r²SCAN single point in our DFT code, 2 runs (154 to 234 atoms): 642 to 827 s each on 16 vCPUs (AMD EPYC)."]}